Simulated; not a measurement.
{"formula": "Cu2CdGeSe4", "space_group": "Pmn2_1", "property": "a calculation that gave no result", "of": {"calculation": "band gap's change with temperature"}, "method": {"name": "the non-adiabatic theory of Allen, Heine and Cardona, with r²SCAN's electrons and harmonic phonons from displaced atoms in a supercell", "program": "dft"}, "notes": ["The remaining notes are on the crystal's structure and ground state.", "r²SCAN puts Cu's and Ag's filled d levels too high, so such a compound's gap is typically 0.6 to 1.1 eV too narrow, and can close."], "structure": {"cell": {"a": 8.102, "b": 6.891, "c": 6.62}, "sites": [["Cu", "4b", 0.2486, 0.1723, 0], ["Cd", "2a", 0, 0.3446, 0.4961], ["Ge", "2a", 0, 0.6745, 0.995], ["Se", "2a", 0, 0.3389, 0.8984], ["Se", "2a", 0, 0.7048, 0.3575], ["Se", "4b", 0.2336, 0.8463, 0.8627]], "relaxed_in": "r²SCAN", "starting_structure": "a calculated one from the Open Quantum Materials Database"}, "ground_state": {"method": "r²SCAN", "program": "dft", "energy_above_hull_meV_per_atom": 6, "magnetic_order": "none"}, "notes_on_the_results": {"notes": ["The long polar waves need the crystal's Born charges, which couldn't be had. In r²SCAN the least direct gap is under our limit of 0.3 eV, below which the response to a field may not be converged."]}, "run_times": {"this_calculation": ["r²SCAN DFPT permittivity and Born charges with their ground state (16 atoms, 120 k-points, 720-point k-mesh for the density and further k-points of its own for the field's response): 4.2 min on 16 vCPUs (AMD EPYC).", "The learned potential PET-OMAD, relaxation, and quasi-harmonic phonons in supercells (16-atom unit cell): 2.0 min on 4 vCPUs (Intel Xeon).", "r²SCAN single point, 7 runs (16 atoms, 120 k-points): 52 to 80 s each on 4 vCPUs (AMD EPYC), summing to 7.4 min.", "r²SCAN single point with band energies, 7 runs (16 atoms, 72 k-points, bands at 93 k-points): 18 to 37 s each on 16 vCPUs (AMD EPYC), summing to 3.1 min.", "The learned potential PET-MAD, relaxation, and quasi-harmonic phonons in supercells (16-atom unit cell): 3.0 min on 4 vCPUs (Intel Xeon).", "Together these used 2.8 vCPU-hours."]}}